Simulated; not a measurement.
{"formula": "Y2WO6", "space_group": "P2_12_12_1", "property": "lattice thermal conductivity", "of": {"temperature_K": 300}, "method": {"name": "the phonons' Boltzmann equation with three-phonon, four-phonon and isotope scattering, and wave-like tunnelling between branches, on forces from r²SCAN", "program": "The DFT code, phono3py 4.13 and FourPhonon 1.3, with our own scripts for the force constants", "known_error": "In our test of r²SCAN near 300 K on 44 crystals that are bonded in three dimensions, it lay typically 13% above single crystals' measured values and 50% above polycrystals', and one in ten was off by a factor of 2."}, "notes": ["The conductivity is a mean over directions, for the perfect lattice as it is at 0 K, whether or not that survives to this temperature.", "The force constants were fitted to the forces in 70 randomly displaced supercells, with Born charges found by perturbation theory with r²SCAN.", "The strongest bonds set the cubic forces' share, which says little of a loosely held atom.", "The carriers' medians are weighted by the heat that each mode carries, and that of the free path needn't be the product of the other two. These medians follow whichever modes still carry the heat, so more scattering can raise them.", "Branches are counted from the lowest at each wavevector.", "The phonons' mesh has 175 wavevectors, and a listed mode's share of the heat is that of all its equivalent wavevectors together. The modes nearest Γ also stand for the longer waves that the mesh misses, so their shares, and those of the lowest frequencies, depend on the mesh.", "Tunnelling between branches is in the conductivity, and is left out of the shares of the heat and of the medians.", "The grains' walls are taken to scatter every phonon. The values by axis within one grain have the bulk crystal's tunnelling.", "An element's sites are numbered in the order in which the structure lists them.", "Wavevectors q are in the reciprocal axes of the conventional cell.", "The values leave out spin–orbit coupling.", "The remaining notes are on the crystal's structure and ground state.", "A real form can lie above another if it is made at high pressure or temperature. DFT can also misrank two forms, as r²SCAN puts rutile above anatase, and hcp Co above bcc.", "In a wide-gap oxide of Ti, V, Nb, Ta, Mo or W, the gap in r²SCAN is typically 0 to 15% below the measured edge of absorption, by our tests."], "values": {"conductivity_W_per_m_K": 3.3, "conductivity_by_axis_W_per_m_K": {"a": 3.4, "b": 3.3, "c": 3.3}, "isotopically_pure_conductivity_W_per_m_K": 3.4, "conductivity_in_100_nm_grains_W_per_m_K": 2.3, "conductivity_by_axis_within_one_100_nm_grain_W_per_m_K": {"a": 2.4, "b": 2.2, "c": 2.2}, "frequency_below_which_heat_is_carried_in_100_nm_grains_cm-1": {"50%": 57, "90%": 154}, "percent_of_heat_by_the_lowest_three_branches_in_100_nm_grains": 66, "lattice_thermal_diffusivity_mm2_per_s": 1.4, "isochoric_heat_capacity_MJ_per_m3_K": 2.44, "heat_carriers": {"median_free_path_nm": 48, "median_speed_km_per_s": 2.8, "median_lifetime_ps": 15, "percent_of_heat_capacity_that_carries_half_the_heat": 0.44}, "frequency_below_which_heat_is_carried_cm-1": {"50%": 49, "90%": 109}, "percent_of_heat_by_frequency_cm-1": {"0 to 40": 37, "40 to 60": 31, "60 to 80": 13, "80 to 100": 7, "100 to 120": 3, "120 to 140": 1, "140 to 160": 1, "160 to 180": 1, "180 to 200": 1, "over 200": 4}, "percent_of_heat_by_branch": {"1": 27, "2": 28, "3": 23, "4": 3, "5": 2, "6": 2, "7 to 108": 16}, "modes_that_carry_the_most_heat": [{"branch": 3, "at": "q = (1/7, 0, 0)", "equivalent_wavevectors": 2, "frequency_cm-1": 55, "speed_km_per_s": 5.6, "lifetime_ps": 22, "percent_of_heat": 5.5}, {"branch": 3, "at": "q = (0, 0, 1/5)", "equivalent_wavevectors": 2, "frequency_cm-1": 39, "speed_km_per_s": 5.6, "lifetime_ps": 27, "percent_of_heat": 4.4}, {"branch": 3, "at": "q = (0, 1/5, 0)", "equivalent_wavevectors": 2, "frequency_cm-1": 44, "speed_km_per_s": 5.7, "lifetime_ps": 20, "percent_of_heat": 4.0}, {"branch": 3, "at": "q = (0, 1/5, 1/5)", "equivalent_wavevectors": 4, "frequency_cm-1": 57, "speed_km_per_s": 5.0, "lifetime_ps": 13, "percent_of_heat": 3.3}, {"branch": 1, "at": "q = (1/7, 1/5, 1/5)", "equivalent_wavevectors": 8, "frequency_cm-1": 39, "speed_km_per_s": 2.5, "lifetime_ps": 24, "percent_of_heat": 3.2}, {"branch": 2, "at": "q = (0, 1/5, 1/5)", "equivalent_wavevectors": 4, "frequency_cm-1": 33, "speed_km_per_s": 3.2, "lifetime_ps": 30, "percent_of_heat": 3.1}, {"branch": 2, "at": "q = (1/7, 1/5, 0)", "equivalent_wavevectors": 4, "frequency_cm-1": 37, "speed_km_per_s": 3.0, "lifetime_ps": 26, "percent_of_heat": 2.9}, {"branch": 2, "at": "q = (1/7, 1/5, 1/5)", "equivalent_wavevectors": 8, "frequency_cm-1": 43, "speed_km_per_s": 2.9, "lifetime_ps": 16, "percent_of_heat": 2.9}], "heat_capacity_weighted_anharmonic_linewidth_percent_of_frequency": 2.4, "cubic_forces_at_classical_thermal_displacements_percent_of_harmonic": 14, "four_phonon_percent_of_heat_carrying_phonons_scattering": 4, "tunnelling_percent_of_conductivity": 13}, "structure": {"cell": {"a": 5.22, "b": 9.049, "c": 9.905}, "sites": [["Y", "4a", 0.0196, 0.103, 0.4656], ["Y", "4a", 0.0369, 0.2195, 0.8719], ["W", "4a", 0.0392, 0.495, 0.3471], ["O", "4a", 0.0827, 0.8439, 0.0307], ["O", "4a", 0.1749, 0.9528, 0.2965], ["O", "4a", 0.1831, 0.6374, 0.8194], ["O", "4a", 0.1932, 0.6392, 0.2365], ["O", "4a", 0.2307, 0.1129, 0.0679], ["O", "4a", 0.2525, 0.4102, 0.9936]], "relaxed_in": "r²SCAN", "starting_structure": "a measured one from the Crystallography Open Database"}, "ground_state": {"method": "r²SCAN", "program": "dft", "energy_above_hull_meV_per_atom": 16, "magnetic_order": "none"}, "notes_on_the_results": {"notes": ["The conductivity would be 3% higher without four-phonon scattering, and unchanged in the relaxation-time approximation.", "Our own correction for the longest sound waves, which phono3py's mesh samples poorly, gives 18% of the conductivity.", "Tunnelling isn't calculated again for the mean values without four-phonon scattering, with one isotope of each element and in grains, but is held at 0.45 W/(m K).", "By the fitted force constants, the lowest optical mode at Γ is 73 cm⁻¹, moving the atoms mostly along c, with 50% of its kinetic energy on W, 31% on Y (25% on Y1) and 19% on O; and the lowest mode of the waves that double the cell, at q = (0, 0, 1/2), is 49 cm⁻¹, with 43% of its kinetic energy on W, 39% on Y (21% on Y1 and 18% on Y2) and 17% on O.", "A separate calculation of its harmonic spectrum, by frozen waves, found no imaginary mode at its own wavevectors.", "The remaining notes are on the crystal's structure and ground state.", "The crystal lies 16 meV per atom above another structure of this formula, one from the Materials Project in space group P2/c."]}, "run_times": {"this_property": ["Drawing of randomly displaced supercells: 5 s on 4 vCPUs (AMD EPYC).", "r²SCAN single point, 74 runs: from 14 s (108 atoms, 4 k-points) to 56 s (180 atoms, 4 k-points) on 16 vCPUs (AMD EPYC), summing to 37 min.", "r²SCAN DFPT permittivity and Born charges with their ground state (36 atoms, 24 k-points, further k-points of its own for the field's response): 25 s on 16 vCPUs (AMD EPYC).", "phono3py and FourPhonon, phonon Boltzmann transport with three-phonon scattering and randomly sampled four-phonon processes, after a fit of force constants to given forces (36 atoms, 175 three-phonon q-points): 10 min on 16 vCPUs (Intel Xeon).", "Together these used 13 vCPU-hours."]}}